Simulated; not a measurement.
{"property": "adsorption energy", "adsorbate": "CF", "adsorbate_name": "carbon monofluoride", "adsorbate_formula": "CF", "surface": "bare Rh(111)", "series": ["Adsorption of CFx on bare Rh(111), changing the number of F", "Adsorption of CF on the close-packed faces of bare metals, changing the metal"], "definition": "The energy of the slab with one adsorbate, less those of the relaxed clean slab and the free adsorbate, so that a negative one means binding. It has no zero-point, thermal or spin–orbit term.", "method": "Plane-wave PAW DFT, with a dipole correction and Gaussian smearing of 0.2 eV, extrapolated to none. r²SCAN+rVV10 relaxed the slabs at a cutoff of 570 eV with a shifted 2×2 mesh, and their energies are single points with a Γ-centred 3×3 mesh. rev-vdW-DF2, vdW-DF2 and RPBE each relaxed the lowest structure and its references again, with no search of its own (so a looser form may be lower in it) and with the slab scaled to its own lattice, at 510 eV (570 for vdW-DF2). The free adsorbate is in a box, at Γ with 0.01 eV of smearing. The DFT code's cutoffs are the middle of a smooth edge, and its single points have its search for lower electronic states. The slab's runs have no spin, though r²SCAN+rVV10 would lower the clean one's free energy at this smearing by 0.10 eV by making it magnetic, which is probably an artefact.", "slab": "The slab was cut from the bulk crystal, with 4 atomic layers. The lowest 2 are held at the bulk's places. Its cell has 64 Rh, and one adsorbate on one side, which is 1.01 per nm².", "search": "The learned potential PET-MAD with D3 and another learned potential proposed poses from 208 starts and 24 further moves. DFT took a few steps in 5 trials, and went on to relax 2. The search was for the whole molecule, and didn't look for its reactions, whose products may lie much lower. Starts were put in contact, so a barrier may lie between the gas and a structure here.", "known_errors": "Against 21 measured energies of atoms, CH₃, CO and NO on late transition metals, most at a higher coverage than ours, r²SCAN+rVV10 failed our check. It missed them by 0.55 eV on average (23% of their mean), always binding too strongly, and changes between like cases by 0.14 eV (38%). The other methods' errors in the energies were 20% in rev-vdW-DF2, 8% in vdW-DF2 and 8% in RPBE. For CO and NO alone r²SCAN+rVV10's error was 51%, and it put CO on another site on 4 of 5 metals where it is measured on top. None of those adsorbates had F. Against the RPA on its own structures, on Cu, Ru, Mo and TiN, r²SCAN+rVV10 bound molecules more strongly by 0.42 eV on average (44%, in 38 cases), and atoms and radicals by 0.45 eV (12%, in 17). rev-vdW-DF2 did so by 21% and 13%. In 70 random cases, two searches that were at least as thorough as this one differed by over 0.05 eV in five (by up to 1.2 eV, or about 50%), and in a sixth only one of them found a minimum with the molecule whole. So a lower structure is missed in a few per cent or more. In 25 cases, 1.3 to 2 times the area moved the energy by 0.02 eV on average (1%), and 0.19 at most. On ten metallic faces two more held layers moved CO's and O's energies by 0.06 eV on average (2%), and by 0.13 at most.", "adsorption_energy_eV": {"r²SCAN+rVV10": -5.49, "rev-vdW-DF2": -5.35, "vdW-DF2": -4.44, "RPBE": -4.8}, "agreement": "The 4 functionals agree on the sign. They span 1.05 eV, or 19% of r²SCAN+rVV10's value.", "in_r²SCAN+rVV10": {"geometry": {"about": "A bond here is a distance within 0.4 Å of the sum of two covalent radii, or 0.3 Å with H.", "binding": "Its C is bonded to 3 Rh of the surface, in a hollow with an atom of the next layer beneath it.", "bonds_to_the_surface": {"adsorbate C to surface Rh": {"ang": [1.96, 1.96, 1.97], "bond_index_ICOBI": [0.7, 0.7, 0.7]}}, "height_of_its_lowest_C_over_the_outermost_Rh_ang": 1.22, "its_most_changed_bonds_free_and_adsorbed_ang": {"C–F": [[1.275, 1.32]]}, "largest_move_in_the_slab_but_for_H_ang": {"Rh": 0.1}, "shortest_distance_to_its_periodic_images_ang": 10.71}, "parts_of_the_energy_eV": {"straining_the_slab": 0.17, "straining_the_adsorbate": 0.04, "joining_the_two_in_those_shapes": -5.7}, "rVV10's_term_within_the_whole_eV": -0.18, "bader_charges_e": {"net_on_the_adsorbate's_atoms": -0.31, "at_its_closest_bonds_before_and_after": {"adsorbate C": [0.68, 0.35], "surface Rh": [-0.06, 0.07]}}, "dipole_of_the_free_adsorbate_debye": 0.84, "work_function_clean_and_covered_eV": [5.23, 5.33], "d_band_centre_of_the_clean_site_from_the_fermi_level_eV": {"Rh": -1.91}, "moments_muB": {"free_adsorbate": 1.0, "clean_slab": 0.0, "slab_with_the_adsorbate": 0.0, "of_which_on_the_adsorbate_by_hirshfeld": 0.0}, "vibrations": {"about": "Harmonic and unscaled. The slab is fixed. Modes against the surface are rough, and those under 100 cm⁻¹ aren't listed.", "free_per_cm": [1294], "adsorbed_per_cm": [1157, 487, 483, 379, 159, 158], "change_of_zero_point_energy_on_adsorption_eV": 0.09}, "other_relaxed_structures": [{"binding": "Its C is bonded to 3 Rh of the surface, in a hollow with no atom of the next layer beneath it.", "closest_bonds": ["adsorbate C to surface Rh, 1.96 Å", "adsorbate C to surface Rh, 1.97 Å"], "energy_from_the_same_zero_eV": -5.39}], "structure": {"about": "In Å, from the slab's nearest atom, with z along the outward normal.", "cell_ang": [[10.714, 0.0, 0.0], [-5.357, 9.279, 0.0], [0.0, 0.0, 23.0]], "adsorbate": ["C 1.39 0.79 1.14", "F 1.39 0.79 2.46"], "nearest_atoms_of_the_slab": ["Rh 0.00 0.00 0.00", "Rh 2.77 -0.01 0.00", "Rh 1.38 2.39 0.00", "Rh 1.38 -2.34 -0.09", "Rh 4.10 2.36 -0.09", "Rh -1.34 2.37 -0.09", "Rh 1.38 0.79 -2.24", "Rh 4.06 -2.30 -0.08", "Rh 5.40 0.02 -0.08", "Rh -1.30 -2.30 -0.09"]}}, "as_the_other_functionals_relaxed_it": {"rev-vdW-DF2": {"lattice_longer_by_percent": 0.6, "bond_from_its_C_to_Rh_ang": 1.98}, "vdW-DF2": {"lattice_longer_by_percent": 4.3, "bond_from_its_C_to_Rh_ang": 2.01}, "RPBE": {"lattice_longer_by_percent": 1.7, "bond_from_its_C_to_Rh_ang": 1.98}}, "orbital_levels_from_the_vacuum_eV": {"about": "An empty level within 1.2 eV of the vacuum is left out.", "r²SCAN+rVV10": {"free_adsorbate": {"highest_filled": -5.08, "lowest_empty": -3.77}}}, "runs_below": "They are those on the slab with its adsorbate, and any that ran out of memory. The references' had like inputs, and are left out with their warnings. The first steps were stopped after six on purpose, which the DFT code can call a failure.", "run_times": ["relaxations with a learned potential, and not DFT (66 atoms): 16 s on one shared H100.", "search for poses with the learned potential PET-MAD-S 1.6.0 and D3 (66 atoms): 381 s on 16 vCPUs (AMD EPYC).", "r²SCAN+rVV10 first steps from several poses in the DFT code, 2 runs (66 atoms): 170 to 646 s each on 8 vCPUs (Intel Xeon).", "r²SCAN+rVV10 relaxation (66 atoms): 135 s on 8 vCPUs (Intel Xeon).", "r²SCAN+rVV10 forces at displaced structures, for vibrations, in the DFT code (66 atoms): 1,435 s on 8 vCPUs (Intel Xeon).", "r²SCAN+rVV10 single point, 2 runs (66 atoms): 881 to 1,077 s each on 8 vCPUs (Intel Xeon).", "rev-vdW-DF2 relaxation (66 atoms): 60 s on 8 vCPUs (AMD EPYC).", "rev-vdW-DF2 single point (66 atoms): 72 s on 8 vCPUs (AMD EPYC).", "vdW-DF2 relaxation (66 atoms): 90 s on 8 vCPUs (AMD EPYC).", "vdW-DF2 single point (66 atoms): 67 s on 8 vCPUs (AMD EPYC).", "RPBE relaxation (66 atoms): 59 s on 8 vCPUs (AMD EPYC).", "RPBE single point (66 atoms): 76 s on 8 vCPUs (AMD EPYC)."]}